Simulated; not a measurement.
{"formula": "Hf2Co3Ru", "space_group": "P6_3/mmc", "property": "magnetic ground state among collinear orders", "method": {"name": "r²SCAN", "program": "dft", "known_error": "On metals of V to Ni other than oxides and halides in our tests, it told rightly whether a magnet has a net moment or is an antiferromagnet in 82 of 96, made strong magnets' net moments 14% too large on average, and gave moments to 13 of 22 that have no magnetic order. Its competing phases and elements may have used any of our builds. Put on one zero, their energies agreed within 0.13 meV per atom in nine of ten, but about one magnetic run in fifty ended in another state."}, "notes": ["The moments are spins alone, and a site's is that within a sphere whose radius is about 0.4 of its atom's shortest bond.", "The values with spin–orbit coupling rest on a further run, with no atom moved and the spins started along c. All the others leave it out.", "r²SCAN puts the magnetic metals Cr, Fe and Co too low in energy beside many of their compounds, so one that has been made can seem unstable, most of all where that element is among its competing phases.", "Plain r²SCAN's moments in the antiferromagnetic metals that we tested were about right where the measured ones are large, but 1 to 2 μB too high where those are about 2 μB or less. Plain r²SCAN also gives moments, small or large, to many metals that have no magnetic order."], "caution": "Some of these results are doubtful; see the notes after them.", "structure": {"cell": {"a": 4.818, "c": 8.524}, "sites": [["Hf", "4f", "1/3", "2/3", 0.0726], ["Co", "6h", 0.829, 0.658, 0.25], ["Ru", "2a", 0, 0, 0]], "relaxed_in": "r²SCAN", "starting_structure": "a calculated one from the Alexandria database"}, "values": {"magnetic_order": "antiferromagnetic", "kind_of_order_is_decided_in_this_method": true, "net_moment_μB_per_formula_unit": 0.0, "site_moments_μB": {"Hf": [0.2, -0.2, 0.12, -0.12], "Co": [1.46, -1.46], "Ru": [0.07, -0.07, 0.0]}, "with_spin_orbit": {"sizes_of_spin_moments_μB": {"Hf": 0.16, "Co": 1.46}}, "without_it_on_the_same_k_points": {"sizes_of_spin_moments_μB": {"Hf": 0.16, "Co": 1.46}}, "list_of_orders": [{"order": "the ground state's order (spins opposed in none of the Co–Co pairs at 2.47 Å and half at 4.49 Å)", "energy_meV_per_magnetic_atom": -6.6}, {"order": "spins opposed in none of the Co–Co pairs at 2.47 Å and all at 4.49 Å", "energy_meV_per_magnetic_atom": -2.3}, {"order": "parallel spins", "energy_meV_per_magnetic_atom": 0}, {"order": "spins opposed in 2/3 of the Co–Co pairs at 2.47 Å and 1/3 at 4.49 Å", "energy_meV_per_magnetic_atom": 19.1}]}, "ground_state": {"method": "r²SCAN", "program": "dft", "energy_above_hull_meV_per_atom": 130}, "notes_on_the_results": {"notes": ["By their coarse meshes of k-points, the list's energies can be several meV off.", "Spins are parallel out to 4.17 Å, and opposed in half of the Co–Co pairs at 4.49 Å and in none at 4.82 Å. The spins form (001) layers 4.3 Å apart, two up and two down.", "This is the lowest state found from 15 collinear starts. The list's distances and energies, per Co, are from rougher runs with fewer k-points, on the structure relaxed from parallel spins. With the two compared states relaxed and with the full k-points, this state lies 7.7 meV per Co below parallel spins. The list leaves out further states, from +31 up."]}}